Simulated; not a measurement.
{"material": "amorphous Zr₅₀N₄₀Ta₁₀", "nominal_atomic_percent": {"N": 40.0, "Ta": 10.0, "Zr": 50.0}, "how_its_cells_were_made": "The learned potential PET-MAD-S 1.6 cooled 6 melts of about 100 atoms (starting temperature 3900 to 4500 K) at 90 to 810 K/ps, with its pressure corrected to DFT's, to 45% of their starting temperature, and then to 300 K in a few ps. VASP, in r²SCAN at one k-point, without spin, then relaxed each glass's atoms and volume at 0 K. Springs keep nitrogen atoms from pairing while a cell is hot, so a real melt might lose that nitrogen as gas. So fast a quench leaves more disorder than a real glass has, and the composition may really crystallise or unmix.", "cell": "Number 4 of 6. One cell's values scatter about the glass's.", "atoms_in_the_cell": {"N": 40, "Ta": 10, "Zr": 50}, "structure": {"method": "A learned potential's quench, relaxed in r²SCAN by VASP.", "cubic_cell_side_angstrom": 11.521, "positions_angstrom": {"N": [[10.11, 8.88, 10.79], [5.12, 3.3, 3.35], [1.94, 9.8, 8.22], [0.63, 11.39, 5.98], [2.32, 2.34, 6.88], [6.28, 6.2, 6.5], [4.87, 6.33, 0.26], [10.21, 1.79, 10.8], [7.25, 10.14, 10.62], [0.12, 8.92, 5.05], [8.18, 1.13, 4.81], [7.83, 7.06, 0.26], [10.9, 10.6, 8.81], [9.83, 2.57, 7.5], [1.99, 0.59, 2.88], [1.76, 0.31, 10.43], [4.4, 8.09, 9.23], [9.06, 8.66, 6.04], [10.51, 3.38, 4.61], [2.01, 3.09, 3.99], [6.58, 9.76, 7.62], [4.8, 9.49, 2.18], [6.34, 6.26, 3.65], [2.86, 4.4, 1.57], [3.38, 6.78, 3.13], [5.7, 3.03, 6.14], [1.87, 9.31, 2.16], [7.87, 1.55, 9.19], [7.75, 3.13, 11.4], [7.5, 11.1, 1.68], [8.14, 8.16, 2.82], [8.95, 11.51, 7.16], [0.83, 5.93, 4.89], [4.39, 3.22, 9.13], [0.41, 6.84, 10.54], [1.8, 4.44, 10.3], [4.16, 11.47, 8.5], [5.67, 10.76, 4.65], [9.68, 5.44, 8.46], [7.53, 7.59, 9.07]], "Ta": [[2.52, 3.69, 8.44], [9.87, 0.88, 8.72], [8.92, 0.18, 2.99], [5.64, 7.89, 7.76], [6.9, 5.1, 11.41], [6.33, 2.93, 9.76], [8.79, 2.85, 3.59], [5.1, 4.67, 7.55], [9.53, 3.41, 0.9], [2.13, 5.06, 3.33]], "Zr": [[6.5, 2.7, 1.67], [3.35, 9.85, 9.74], [10.59, 10.08, 6.68], [3.68, 10.6, 3.51], [5.89, 1.39, 4.46], [7.58, 5.7, 8.22], [9.57, 4.34, 6.44], [9.5, 6.69, 10.45], [1.47, 7.8, 3.74], [0.24, 5.36, 8.93], [4.44, 1.77, 7.38], [6.34, 11.43, 8.99], [0.83, 5.2, 0.59], [7.59, 2.1, 7.0], [0.84, 3.77, 5.83], [5.59, 10.72, 0.56], [0.33, 8.63, 9.15], [7.7, 10.54, 5.81], [2.34, 6.13, 6.68], [3.36, 2.33, 2.32], [3.82, 1.3, 10.36], [0.77, 2.39, 10.67], [4.92, 5.3, 2.34], [8.04, 6.11, 2.24], [8.54, 9.4, 9.01], [9.75, 8.85, 3.86], [9.24, 3.5, 9.57], [2.12, 1.09, 5.11], [10.69, 5.33, 3.53], [10.29, 1.29, 5.65], [8.22, 0.77, 11.3], [1.94, 9.4, 6.21], [6.65, 9.6, 3.14], [4.6, 6.96, 4.97], [3.85, 4.31, 11.14], [0.44, 10.69, 3.6], [11.01, 11.03, 10.96], [3.77, 3.67, 5.18], [3.57, 8.03, 1.39], [7.73, 7.2, 5.19], [2.83, 6.74, 9.99], [4.74, 10.43, 6.54], [0.42, 8.35, 0.73], [1.44, 0.38, 8.2], [6.05, 7.89, 10.75], [8.55, 9.11, 0.75], [2.06, 11.16, 0.91], [0.2, 2.32, 2.9], [10.89, 7.12, 6.25], [6.65, 4.44, 4.85]]}}, "density": {"method": "The volume that VASP's r²SCAN gave after the learned potential's quench.", "known_error": "Against 31 measured amorphous metals it was 3% high on average, and its root-mean-square error in a change was 9%.", "g_per_cm3": 7.53}, "resistivity": {"method": "Calculated by the Kubo–Greenwood formula, in r²SCAN without spin, by our plane-wave PAW DFT code, at 500 eV on a shifted 3×3×3 mesh. The formula's delta function is broadened to a half-width of 0.1 eV at 1/e of its height. The conductivity is averaged over the axes. The structure is VASP's relaxed one, with no thermal motion, so the temperature enters only by the Fermi function. Spin–orbit coupling, localisation beyond the cell, and a real sample's impurities, voids and surfaces are left out.", "known_error": "It narrowly missed our bar on 93 measured amorphous metals with under 40% of Mn, Fe and Co. It was about 10% low on average, and the root-mean-square error of the logarithm was 26% (32% among films), against 53% for one constant. By a split made afterwards, the 71 that are based on transition metals give 21% against 28%, with 83% of clearly different pairs in the right order, where our bar is 85%. All ten that measure over 300 µΩ cm came out at 0.4 to 0.7 of that. Only one of the 93 held nitrogen, and none was a boride or phosphide of an early transition metal.", "cautions": ["Some of these results are doubtful; see the notes after them."], "at_300_k_microohm_cm": 313.0, "at_other_broadenings_microohm_cm": {"0.05 eV": 354.0, "0.2 eV": 296.0, "0.4 eV": 271.0}, "notes_on_the_results": {"cautions": ["In this cell, the program found no broadening at which the conductivity is level at 300 K.", "The ten checked alloys that were calculated at over 200 µΩ cm came out at 0.5 to 1.4 of their measured values, and mostly too low."]}}, "density_of_states": {"method": "Our sums over the same levels, in r²SCAN without spin, by our plane-wave PAW DFT code, each broadened by exp(−x²/s²) with s = 0.15 eV, and counting both spins.", "known_error": "It wasn't checked against measurements. A measured Sommerfeld coefficient is larger than the bare one, by the electrons' coupling to vibrations and spins.", "at_the_fermi_level_per_ev_and_atom": 0.44}, "run_times": ["r²SCAN ground state and Kubo–Greenwood sums in our DFT code (100 atoms): 163 s on 16 vCPUs (AMD EPYC)."]}